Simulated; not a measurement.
{"formula": "C28H26Mn2N4O10", "space_group": "P-1", "property": "orbital make-up of the electronic states", "method": {"name": "r²SCAN+rVV10, with Löwdin's projections of the states", "program": "our DFT code", "known_error": "In our tests on 61 crystals, our DFT code and VASP agreed within 0.05 eV on a centre and 1 point on a share nine times in ten, but another choice of orbitals often changes a share by 10 to 60% of itself, and typically moves a centre by 0.1 eV, or by 0.3 for an early metal's d and 0.7 for a metal's p."}, "notes": ["Our DFT code projects the states on free atoms' orbitals, made orthogonal by Löwdin's method, and our own script averages over energy, so counts and shares are approximate.", "A shell's centre is the mean energy of the middle 80% of its filled states, over all its element's atoms, and its marks are the means around their 10% and 90% points. Its count includes its share of the bonds, so a formally empty shell has one too.", "What a shell has below the lowest energy that is counted, as in the 2s bands of N, O and F, is left out, so its count can be short.", "Energies are from the valence-band top, and states are counted down to −12 eV. A shell may have gaps between its marks, so its centre is a mean and needn't be a level. Weight in a distant band can pull a mark far out, and the centre too.", "The shares of the highest filled and the lowest empty state are means over any states that are degenerate with them. Those within 0.3 eV can differ, since a flatter band nearby can outweigh that state.", "The rest of the states lies in shells that aren't named, such as most elements' outer s, or in no orbital, as between the atoms. Most metals' empty p shells aren't projected on, so their neighbours' counts and shares take in part of that weight.", "The remaining notes are on the crystal's structure and ground state.", "Without a U, the gap in r²SCAN+rVV10 of a compound with moments on an open d shell can be several times too narrow.", "r²SCAN+rVV10 can choose the wrong magnetic order, or give one to a crystal that really has none."], "caution": "The crystal's structure or ground state is in some doubt; see the notes after the results.", "structure": {"cell": {"a": 7.525, "b": 9.782, "c": 10.409, "alpha": 77.48, "beta": 67.97, "gamma": 67.88}, "sites": [["N", "2i", 0.1022, 0.0763, 0.1817], ["N", "2i", 0.3926, 0.8396, 0.0638], ["H", "2i", 0.0795, 0.8169, 0.6404], ["H", "2i", 0.167, 0.5847, 0.025], ["H", "2i", 0.1004, 0.206, 0.8543], ["H", "2i", 0.1364, 0.4902, 0.6725], ["H", "2i", 0.1565, 0.3711, 0.4172], ["H", "2i", 0.1613, 0.0825, 0.4812], ["H", "2i", 0.265, 0.5933, 0.7641], ["H", "2i", 0.3081, 0.5081, 0.5052], ["H", "2i", 0.2925, 0.4149, 0.1644], ["H", "2i", 0.314, 0.0221, 0.7653], ["H", "2i", 0.38, 0.9517, 0.4539], ["H", "2i", 0.4337, 0.2091, 0.3266], ["H", "2i", 0.4127, 0.369, 0.9109], ["Mn", "2i", 0.2645, 0.8682, 0.2862], ["C", "2i", 0.0484, 0.6706, 0.3841], ["C", "2i", 0.0431, 0.8079, 0.7525], ["C", "2i", 0.091, 0.6779, 0.9655], ["C", "2i", 0.0743, 0.4236, 0.5145], ["C", "2i", 0.0603, 0.2031, 0.9657], ["C", "2i", 0.1445, 0.683, 0.822], ["C", "2i", 0.1542, 0.0809, 0.0425], ["C", "2i", 0.2216, 0.4371, 0.5754], ["C", "2i", 0.313, 0.9484, 0.9772], ["C", "2i", 0.3732, 0.2896, 0.6047], ["C", "2i", 0.3756, 0.934, 0.8355], ["C", "2i", 0.4017, 0.3102, 0.1265], ["C", "2i", 0.4809, 0.197, 0.2165], ["C", "2i", 0.4686, 0.2863, 0.987], ["O", "2i", 0.0502, 0.7815, 0.431], ["O", "2i", 0.1468, 0.6372, 0.2632], ["O", "2i", 0.2472, 0.9892, 0.4387], ["O", "2i", 0.389, 0.1772, 0.5564], ["O", "2i", 0.4755, 0.2912, 0.6776]], "relaxed_in": "r²SCAN+rVV10", "starting_structure": "a measured one from the Crystallography Open Database"}, "values": {"filled_shells": {"N 2p": {"electrons_per_atom": 3.3, "centre_eV": -5.45, "lower_mark_eV": -9.1, "upper_mark_eV": -3.0}, "H 1s": {"electrons_per_atom": 0.6, "centre_eV": -6.98, "lower_mark_eV": -9.8, "upper_mark_eV": -4.2}, "Mn 3d": {"electrons_per_atom": 5.2, "centre_eV": -1.98, "lower_mark_eV": -4.8, "upper_mark_eV": -0.3}, "C 2p": {"electrons_per_atom": 2.5, "centre_eV": -6.18, "lower_mark_eV": -9.4, "upper_mark_eV": -3.0}, "O 2p": {"electrons_per_atom": 4.8, "centre_eV": -4.69, "lower_mark_eV": -8.7, "upper_mark_eV": -2.0}}, "shares_within_0.3_eV_of_the_valence_band_top_percent": {"Mn 3d": 61, "N 2p": 13, "O 2p": 13, "C 2p": 4, "H 1s": 1, "the rest": 8}, "shares_within_0.3_eV_of_the_conduction_band_bottom_percent": {"C 2p": 67, "N 2p": 25, "Mn 3d": 3, "O 2p": 1, "the rest": 4}, "shares_of_the_highest_filled_state_percent": {"Mn 3d": 59, "O 2p": 15, "N 2p": 13, "C 2p": 5, "H 1s": 1, "the rest": 7}, "shares_of_the_lowest_empty_state_percent": {"C 2p": 66, "N 2p": 26, "Mn 3d": 3, "the rest": 5}, "other_spins_edge_below_the_valence_band_top_eV": 1.88, "other_spins_edge_above_the_conduction_band_bottom_eV": 0.13, "top_and_bottom_have_opposite_spins": true}, "ground_state": {"method": "r²SCAN+rVV10", "program": "our DFT code", "energy_above_hull_meV_per_atom": 168, "magnetic_order": "ferromagnetic", "kind_of_order_is_decided_in_this_method": false}, "notes_on_the_results": {"notes": ["The remaining notes are on the crystal's structure and ground state.", "The magnetic order is undecided, since the lowest states are too close to rank with confidence."]}, "run_times": {"this_property": ["Our DFT code, r²SCAN+rVV10 single point with density of states (70 atoms, 36 k-points, 324-point k-mesh for the density of states, spin-polarised): 6.9 min on 16 vCPUs (AMD EPYC)."]}}